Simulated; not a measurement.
{"formula": "Ge3Se2S", "space_group": "C2/m", "property": "electric field gradients and quadrupole couplings", "method": {"name": "r²SCAN", "program": "dft", "known_error": "In our tests on 74 crystals, 83 quadrupole couplings of various elements lay typically 10% from the measured ones, and within 25% four times in five, though small ones can be far off."}, "notes": ["The gradients are for atoms at rest. Vzz is the tensor's principal value of largest size. A coupling is the size of eQVzz/h, for the isotope's tabulated quadrupole moment Q (Stone, IAEA, INDC(NDS)-0833, 2021). A site's number counts its element's sites in the structure's order."], "caution": "Some of these results are doubtful; see the notes after them.", "structure": {"cell": {"a": 6.788, "b": 11.805, "c": 6.798, "beta": 109.53}, "sites": [["Ge", "4i", 0.2469, 0, 0.7544], ["Ge", "8j", 0.2504, 0.1699, 0.2622], ["Se", "2a", 0, 0, 0], ["Se", "2d", 0, 0.5, 0.5], ["Se", "4g", 0, 0.3372, 0], ["S", "4h", 0, 0.172, 0.5]], "relaxed_in": "r²SCAN", "starting_structure": "a calculated one from the Alexandria database"}, "values": {"sites": {"Ge1": {"Vzz_1e21_V_per_m2": -1.79, "asymmetry": 0.11, "isotope": "73Ge", "quadrupole_coupling_size_MHz": 8.5, "highest_NQR_line_MHz": 1.42}, "Ge2": {"Vzz_1e21_V_per_m2": 1.03, "asymmetry": 0.94, "isotope": "73Ge", "quadrupole_coupling_size_MHz": 4.89, "highest_NQR_line_MHz": 0.754}, "Se1": {"Vzz_1e21_V_per_m2": 4.62, "asymmetry": 0.15}, "Se2": {"Vzz_1e21_V_per_m2": -3.22, "asymmetry": 0.92}, "Se3": {"Vzz_1e21_V_per_m2": -2.88, "asymmetry": 0.75}, "S": {"Vzz_1e21_V_per_m2": 0.96, "asymmetry": 0.32, "Vzz_axis": "at 73° to its shortest bond (to Ge)", "isotope": "33S", "quadrupole_coupling_size_MHz": 1.61, "highest_NQR_line_MHz": 0.817}}}, "ground_state": {"method": "r²SCAN", "program": "dft", "energy_above_hull_meV_per_atom": 128, "magnetic_order": "none"}, "notes_on_the_results": {"notes": ["By Löwdin's projections, S's p orbital along the axis of Vzz holds 1.47 electrons, and the two across it 1.50 each on average. These counts move charge from anions to cations, so they compare only between sites with like neighbours, and to about 0.03 electron. In our tests an imbalance of under 0.2 electron followed the gradient poorly.", "At Ge1, Ge2, Se1, Se2 and Se3, a coarser mesh of k-points may change the gradient by up to a quarter, or by 0.04 × 10²¹ V/m² where it is small.", "Where the asymmetry is near 1, Vzz's sign and axis say little.", "The remaining notes are on the crystal's structure and ground state.", "The ground state's bands, in r²SCAN, touch or overlap only slightly, and that functional can close a real gap."]}, "run_times": {"this_property": ["r²SCAN single point with electric field gradients, 2 runs (12 atoms): 10 s (360 k-points) and 18 s (768 k-points) on 16 vCPUs (AMD EPYC).", "r²SCAN single point (12 atoms, 360 k-points): 16 s on 16 vCPUs (AMD EPYC).", "Together these used 12 vCPU-minutes."]}}